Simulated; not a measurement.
{"material": "amorphous Ti₀.₈Hf₀.₂O₂ on 4H-SiC", "family": "amorphous insulators on GaN and silicon carbide", "design": {"channel": "4H-SiC", "host": "Ti", "guest": "Hf", "share": 0.2, "nitrogen": 0}, "what": "one periodic stack of amorphous Ti₀.₈Hf₀.₂O₂ and 4H-SiC(0001), with two interfaces", "formula": "Hf6Ti24C120H24O72Si120", "method": "Quenched from the melt with the learned potential PET-MAD, and partly relaxed in r²SCAN with the channel's inner planes held. The barriers use this stack's line-up, HSE06 edges for the channel, and dielectric-dependent PBE0 edges for the vibrating glass. The channel is two mirrored halves, whose backs are capped with hydrogen and face each other across a gap.", "check_against_measurements": {"summary": "Barriers for holes were compared with 18 photoemission values from three groups, mostly of simple oxides on GaN. A change of insulator within one group's values was 0.63 eV off, against 1.03 eV for predicting no change, but among the metal oxides alone it was hardly better than predicting no change. Barriers for electrons failed the same check (1.6 eV off, no better than no change), and oxynitrides, the interface's own dipole and the other properties are unchecked.", "properties": {"barrier for holes": {"bar": "missed, with an error in a change of 0.63 eV, where 0.5 was allowed and predicting no change gives 1.03", "least_change_taken_as_resolved": "0.65 eV"}}, "failed": {"barrier for electrons": "an error in a change of 1.63 eV, against a bar of 0.50 and 1.60 for predicting no change"}}, "known_limit": "Against 12 measured cases on GaN and SiC, ten of this method's conduction edges were within about 0.8 eV, as often high as low. MgO's was about 3 eV too low, and that of an oxide of Al and Ti 1.5 eV too high. So a change in the barrier for electrons between insulators was no better than predicting none.", "caveats": ["By our own rule, a cell is partly crystallised if its cations' strongest Bragg peak is over half a perfect crystal's. Glassy ones have 0.15 to 0.4 of it, and some lie between.", "The hybrid's gaps of these glasses can miss those of real films by about 2 eV either way. Silica's is 9.9 eV against a measured 8.9 (Afanas'ev and Stesmans, 2000), and MgO's barriers on GaN are 2.3 eV for holes and 0.1 for electrons, against a measured 1.2 and 2.8 (Supardan and colleagues, 2019)."], "quench_ps": 13.8, "partly_crystallised": false, "strongest_bragg_peak_of_the_cations": 0.399, "barriers_ev": {"electrons": -0.427, "holes": 2.096}, "r2scan_gap_at_one_k_point_ev": 1.549, "largest_force_left_ev_angstrom": 0.248, "structure_from_learned_potential": {"lattice_angstrom": [[9.228, 5.328, 0.0], [-9.228, 5.328, 0.0], [0.0, 0.0, 42.768]], "sites_fractional": [["Si", 0.9962, 0.5005, 0.6403], ["Si", 0.1636, 0.8376, 0.6419], ["Si", 0.9969, 0.9996, 0.6411], ["Si", 0.1669, 0.3419, 0.6411], ["Si", 0.3375, 0.6683, 0.6417], ["Si", 0.3362, 0.1713, 0.6406], ["Si", 0.4967, 0.5004, 0.6413], ["Si", 0.6698, 0.8406, 0.6417], ["Si", 0.4992, 0.0022, 0.6404], ["Si", 0.6652, 0.3373, 0.6398], ["Si", 0.8339, 0.67, 0.6403], ["Si", 0.837, 0.172, 0.6405], ["C", 0.1678, 0.6699, 0.6283], ["C", 0.3317, 0.0015, 0.6264], ["C", 0.1656, 0.1701, 0.628], ["C", 0.334, 0.5025, 0.6254], ["C", 0.501, 0.8359, 0.6265], ["C", 0.5001, 0.3373, 0.6252], ["C", 0.6652, 0.6693, 0.6275], ["C", 0.8346, 0.0044, 0.6257], ["C", 0.6676, 0.1698, 0.6266], ["C", 0.8324, 0.5031, 0.6253], ["C", 0.9991, 0.8358, 0.6255], ["C", 0.0006, 0.3372, 0.6252], ["Si", 0.1671, 0.6674, 0.5828], ["Si", 0.3327, 0.9999, 0.5822], ["Si", 0.1662, 0.1673, 0.5827], ["Si", 0.3334, 0.5003, 0.5818], ["Si", 0.5002, 0.8335, 0.5822], ["Si", 0.5, 0.3342, 0.5816], ["Si", 0.6661, 0.667, 0.5825], ["Si", 0.8336, 0.0007, 0.5819], ["Si", 0.6669, 0.1671, 0.5821], ["Si", 0.8331, 0.5005, 0.5816], ["Si", 0.9999, 0.8338, 0.5818], ["Si", 0.0002, 0.3338, 0.5817], ["C", 0.1667, 0.5, 0.5673], ["C", 0.3333, 0.8333, 0.5673], ["C", 0.1667, 1.0, 0.5673], ["C", 0.3333, 0.3333, 0.5673], ["C", 0.5, 0.6667, 0.5673], ["C", 0.5, 0.1667, 0.5673], ["C", 0.6667, 0.5, 0.5673], ["C", 0.8333, 0.8333, 0.5673], ["C", 0.6667, 1.0, 0.5673], ["C", 0.8333, 0.3333, 0.5673], ["C", 0.0, 0.6667, 0.5673], ["C", 0.0, 0.1667, 0.5673], ["Si", 0.1667, 0.5, 0.523], ["Si", 0.3333, 0.8333, 0.523], ["Si", 0.1667, 1.0, 0.523], ["Si", 0.3333, 0.3333, 0.523], ["Si", 0.5, 0.6667, 0.523], ["Si", 0.5, 0.1667, 0.523], ["Si", 0.6667, 0.5, 0.523], ["Si", 0.8333, 0.8333, 0.523], ["Si", 0.6667, 1.0, 0.523], ["Si", 0.8333, 0.3333, 0.523], ["Si", 0.0, 0.6667, 0.523], ["Si", 0.0, 0.1667, 0.523], ["C", 0.1667, 0.6667, 0.5083], ["C", 0.3333, 0.0, 0.5083], ["C", 0.1667, 0.1667, 0.5083], ["C", 0.3333, 0.5, 0.5083], ["C", 0.5, 0.8333, 0.5083], ["C", 0.5, 0.3333, 0.5083], ["C", 0.6667, 0.6667, 0.5083], ["C", 0.8333, 0.0, 0.5083], ["C", 0.6667, 0.1667, 0.5083], ["C", 0.8333, 0.5, 0.5083], ["C", 0.0, 0.8333, 0.5083], ["C", 0.0, 0.3333, 0.5083], ["Si", 0.1667, 0.6667, 0.4641], ["Si", 0.3333, 0.0, 0.4641], ["Si", 0.1667, 0.1667, 0.4641], ["Si", 0.3333, 0.5, 0.4641], ["Si", 0.5, 0.8333, 0.4641], ["Si", 0.5, 0.3333, 0.4641], ["Si", 0.6667, 0.6667, 0.4641], ["Si", 0.8333, 0.0, 0.4641], ["Si", 0.6667, 0.1667, 0.4641], ["Si", 0.8333, 0.5, 0.4641], ["Si", 0.0, 0.8333, 0.4641], ["Si", 0.0, 0.3333, 0.4641], ["C", 1.0, 0.5, 0.4496], ["C", 0.1667, 0.8333, 0.4496], ["C", 0.0, 0.0, 0.4496], ["C", 0.1667, 0.3333, 0.4496], ["C", 0.3333, 0.6667, 0.4496], ["C", 0.3333, 0.1667, 0.4496], ["C", 0.5, 0.5, 0.4496], ["C", 0.6667, 0.8333, 0.4496], ["C", 0.5, 1.0, 0.4496], ["C", 0.6667, 0.3333, 0.4496], ["C", 0.8333, 0.6667, 0.4496], ["C", 0.8333, 0.1667, 0.4496], ["Si", 1.0, 0.5, 0.4053], ["Si", 0.1667, 0.8333, 0.4053], ["Si", 0.0, 0.0, 0.4053], ["Si", 0.1667, 0.3333, 0.4053], ["Si", 0.3333, 0.6667, 0.4053], ["Si", 0.3333, 0.1667, 0.4053], ["Si", 0.5, 0.5, 0.4053], ["Si", 0.6667, 0.8333, 0.4053], ["Si", 0.5, 1.0, 0.4053], ["Si", 0.6667, 0.3333, 0.4053], ["Si", 0.8333, 0.6667, 0.4053], ["Si", 0.8333, 0.1667, 0.4053], ["C", 0.1667, 0.6667, 0.3905], ["C", 0.3333, 0.0, 0.3905], ["C", 0.1667, 0.1667, 0.3905], ["C", 0.3333, 0.5, 0.3905], ["C", 0.5, 0.8333, 0.3905], ["C", 0.5, 0.3333, 0.3905], ["C", 0.6667, 0.6667, 0.3905], ["C", 0.8333, 0.0, 0.3905], ["C", 0.6667, 0.1667, 0.3905], ["C", 0.8333, 0.5, 0.3905], ["C", 0.0, 0.8333, 0.3905], ["C", 0.0, 0.3333, 0.3905], ["H", 0.1667, 0.6667, 0.3655], ["H", 0.3333, 0.0, 0.3655], ["H", 0.1667, 0.1667, 0.3655], ["H", 0.3333, 0.5, 0.3655], ["H", 0.5, 0.8333, 0.3655], ["H", 0.5, 0.3333, 0.3655], ["H", 0.6667, 0.6667, 0.3655], ["H", 0.8333, 0.0, 0.3655], ["H", 0.6667, 0.1667, 0.3655], ["H", 0.8333, 0.5, 0.3655], ["H", 0.0, 0.8333, 0.3655], ["H", 0.0, 0.3333, 0.3655], ["Si", 0.0033, 0.5002, 0.0004], ["Si", 0.1629, 0.8311, 0.9993], ["Si", 0.9972, 0.0024, 0.9976], ["Si", 0.1687, 0.337, 0.999], ["Si", 0.3331, 0.6662, 0.0015], ["Si", 0.3324, 0.1661, 0.9988], ["Si", 0.5032, 0.4994, 0.9995], ["Si", 0.6688, 0.8339, 0.001], ["Si", 0.4996, 0.0003, 0.0007], ["Si", 0.665, 0.3298, 0.0004], ["Si", 0.8335, 0.6645, 0.9991], ["Si", 0.8347, 0.1667, 0.9991], ["C", 0.1677, 0.6676, 0.0152], ["C", 0.3313, 0.9987, 0.0138], ["C", 0.166, 0.1678, 0.0132], ["C", 0.3358, 0.5006, 0.0143], ["C", 0.5002, 0.8329, 0.015], ["C", 0.4986, 0.3313, 0.0148], ["C", 0.6688, 0.6668, 0.0144], ["C", 0.833, 0.0005, 0.0148], ["C", 0.6671, 0.1651, 0.0145], ["C", 0.8345, 0.4988, 0.0144], ["C", 0.9979, 0.8346, 0.0134], ["C", 0.0011, 0.3335, 0.0145], ["Si", 0.1668, 0.6669, 0.0591], ["Si", 0.3327, 0.9999, 0.0584], ["Si", 0.1664, 0.1669, 0.058], ["Si", 0.3337, 0.4997, 0.0587], ["Si", 0.5, 0.8333, 0.0591], ["Si", 0.4993, 0.3328, 0.0587], ["Si", 0.6675, 0.6667, 0.0587], ["Si", 0.8336, 0.0002, 0.0587], ["Si", 0.6669, 0.1664, 0.0587], ["Si", 0.8336, 0.4999, 0.0586], ["Si", 0.9993, 0.8338, 0.0581], ["Si", 0.0001, 0.3332, 0.0586], ["C", 0.1667, 0.5, 0.0735], ["C", 0.3333, 0.8333, 0.0735], ["C", 0.1667, 1.0, 0.0735], ["C", 0.3333, 0.3333, 0.0735], ["C", 0.5, 0.6667, 0.0735], ["C", 0.5, 0.1667, 0.0735], ["C", 0.6667, 0.5, 0.0735], ["C", 0.8333, 0.8333, 0.0735], ["C", 0.6667, 1.0, 0.0735], ["C", 0.8333, 0.3333, 0.0735], ["C", 0.0, 0.6667, 0.0735], ["C", 0.0, 0.1667, 0.0735], ["Si", 0.1667, 0.5, 0.1177], ["Si", 0.3333, 0.8333, 0.1177], ["Si", 0.1667, 1.0, 0.1177], ["Si", 0.3333, 0.3333, 0.1177], ["Si", 0.5, 0.6667, 0.1177], ["Si", 0.5, 0.1667, 0.1177], ["Si", 0.6667, 0.5, 0.1177], ["Si", 0.8333, 0.8333, 0.1177], ["Si", 0.6667, 1.0, 0.1177], ["Si", 0.8333, 0.3333, 0.1177], ["Si", 0.0, 0.6667, 0.1177], ["Si", 0.0, 0.1667, 0.1177], ["C", 0.1667, 0.6667, 0.1325], ["C", 0.3333, 0.0, 0.1325], ["C", 0.1667, 0.1667, 0.1325], ["C", 0.3333, 0.5, 0.1325], ["C", 0.5, 0.8333, 0.1325], ["C", 0.5, 0.3333, 0.1325], ["C", 0.6667, 0.6667, 0.1325], ["C", 0.8333, 0.0, 0.1325], ["C", 0.6667, 0.1667, 0.1325], ["C", 0.8333, 0.5, 0.1325], ["C", 0.0, 0.8333, 0.1325], ["C", 0.0, 0.3333, 0.1325], ["Si", 0.1667, 0.6667, 0.1766], ["Si", 0.3333, 0.0, 0.1766], ["Si", 0.1667, 0.1667, 0.1766], ["Si", 0.3333, 0.5, 0.1766], ["Si", 0.5, 0.8333, 0.1766], ["Si", 0.5, 0.3333, 0.1766], ["Si", 0.6667, 0.6667, 0.1766], ["Si", 0.8333, 0.0, 0.1766], ["Si", 0.6667, 0.1667, 0.1766], ["Si", 0.8333, 0.5, 0.1766], ["Si", 0.0, 0.8333, 0.1766], ["Si", 0.0, 0.3333, 0.1766], ["C", 1.0, 0.5, 0.1912], ["C", 0.1667, 0.8333, 0.1912], ["C", 0.0, 0.0, 0.1912], ["C", 0.1667, 0.3333, 0.1912], ["C", 0.3333, 0.6667, 0.1912], ["C", 0.3333, 0.1667, 0.1912], ["C", 0.5, 0.5, 0.1912], ["C", 0.6667, 0.8333, 0.1912], ["C", 0.5, 1.0, 0.1912], ["C", 0.6667, 0.3333, 0.1912], ["C", 0.8333, 0.6667, 0.1912], ["C", 0.8333, 0.1667, 0.1912], ["Si", 1.0, 0.5, 0.2355], ["Si", 0.1667, 0.8333, 0.2355], ["Si", 0.0, 0.0, 0.2355], ["Si", 0.1667, 0.3333, 0.2355], ["Si", 0.3333, 0.6667, 0.2355], ["Si", 0.3333, 0.1667, 0.2355], ["Si", 0.5, 0.5, 0.2355], ["Si", 0.6667, 0.8333, 0.2355], ["Si", 0.5, 1.0, 0.2355], ["Si", 0.6667, 0.3333, 0.2355], ["Si", 0.8333, 0.6667, 0.2355], ["Si", 0.8333, 0.1667, 0.2355], ["C", 0.1667, 0.6667, 0.2502], ["C", 0.3333, 0.0, 0.2502], ["C", 0.1667, 0.1667, 0.2502], ["C", 0.3333, 0.5, 0.2502], ["C", 0.5, 0.8333, 0.2502], ["C", 0.5, 0.3333, 0.2502], ["C", 0.6667, 0.6667, 0.2502], ["C", 0.8333, 0.0, 0.2502], ["C", 0.6667, 0.1667, 0.2502], ["C", 0.8333, 0.5, 0.2502], ["C", 0.0, 0.8333, 0.2502], ["C", 0.0, 0.3333, 0.2502], ["H", 0.1667, 0.6667, 0.2753], ["H", 0.3333, 0.0, 0.2753], ["H", 0.1667, 0.1667, 0.2753], ["H", 0.3333, 0.5, 0.2753], ["H", 0.5, 0.8333, 0.2753], ["H", 0.5, 0.3333, 0.2753], ["H", 0.6667, 0.6667, 0.2753], ["H", 0.8333, 0.0, 0.2753], ["H", 0.6667, 0.1667, 0.2753], ["H", 0.8333, 0.5, 0.2753], ["H", 0.0, 0.8333, 0.2753], ["H", 0.0, 0.3333, 0.2753], ["O", 0.1494, 0.165, 0.9095], ["Ti", 0.5518, 0.0754, 0.8093], ["Ti", 0.0075, 0.6535, 0.9365], ["O", 0.2902, 0.9948, 0.8985], ["Ti", 0.8172, 0.0033, 0.7078], ["Hf", 0.4513, 0.4752, 0.8756], ["O", 0.9861, 0.0143, 0.9599], ["Ti", 0.2842, 0.6747, 0.7557], ["O", 0.1383, 0.8081, 0.9615], ["O", 0.8615, 0.9032, 0.7368], ["O", 0.0119, 0.1977, 0.7242], ["Ti", 0.3906, 0.2856, 0.8142], ["O", 0.657, 0.8338, 0.9621], ["O", 0.7209, 0.1427, 0.7853], ["O", 0.3128, 0.3079, 0.8493], ["O", 0.8584, 0.1814, 0.6789], ["O", 0.4866, 0.657, 0.8467], ["O", 0.3174, 0.3249, 0.7267], ["O", 0.3193, 0.6393, 0.7982], ["O", 0.6612, 0.3515, 0.678], ["Ti", 0.5069, 0.0106, 0.72], ["O", 0.5216, 0.5016, 0.9619], ["O", 0.2817, 0.7555, 0.8515], ["O", 0.8223, 0.7441, 0.8485], ["O", 0.1425, 0.0139, 0.7318], ["O", 0.4931, 0.1699, 0.731], ["O", 0.1691, 0.5132, 0.7295], ["O", 0.8494, 0.0199, 0.823], ["O", 0.844, 0.6708, 0.6787], ["Hf", 0.9575, 0.1396, 0.9272], ["O", 0.8088, 0.5318, 0.7891], ["O", 0.6797, 0.0236, 0.7283], ["Hf", 0.9028, 0.3818, 0.8807], ["O", 0.3575, 0.838, 0.7339], ["O", 0.8305, 0.6444, 0.9602], ["O", 0.5182, 0.848, 0.9029], ["O", 0.6838, 0.7689, 0.7878], ["O", 0.3751, 0.399, 0.785], ["Ti", 0.779, 0.0539, 0.8597], ["O", 0.9775, 0.9774, 0.6795], ["Ti", 0.4554, 0.7925, 0.8636], ["O", 0.1427, 0.846, 0.68], ["O", 0.9927, 0.8614, 0.7889], ["O", 0.8024, 0.1698, 0.8956], ["O", 0.432, 0.6252, 0.7446], ["O", 0.4968, 0.0022, 0.6783], ["O", 0.0083, 0.1427, 0.779], ["O", 0.7645, 0.4277, 0.8556], ["O", 0.8456, 0.1686, 0.9614], ["O", 0.8788, 0.4011, 0.7326], ["Ti", 0.3486, 0.5207, 0.7074], ["O", 0.5199, 0.2159, 0.8195], ["O", 0.1927, 0.9535, 0.8369], ["Ti", 0.5042, 0.8364, 0.9448], ["O", 0.3586, 0.1858, 0.678], ["O", 0.8463, 0.2364, 0.8412], ["Ti", 0.9007, 0.2173, 0.8003], ["O", 0.8458, 0.9655, 0.8916], ["Ti", 0.1636, 0.1763, 0.7495], ["Ti", 0.0045, 0.3515, 0.7072], ["O", 0.027, 0.5174, 0.962], ["Hf", 0.654, 0.4669, 0.9339], ["O", 0.6889, 0.8654, 0.6793], ["Hf", 0.1542, 0.8221, 0.8743], ["Ti", 0.9484, 0.5467, 0.7649], ["O", 0.14, 0.6522, 0.9082], ["Ti", 0.3032, 0.1527, 0.9184], ["O", 0.2543, 0.1254, 0.7862], ["O", 0.8446, 0.4876, 0.9139], ["Ti", 0.806, 0.506, 0.7055], ["O", 0.3385, 0.671, 0.9617], ["O", 0.0022, 0.4243, 0.7926], ["O", 0.9706, 0.4809, 0.6781], ["O", 0.1315, 0.7004, 0.7784], ["O", 0.9517, 0.6728, 0.7309], ["O", 0.983, 0.7817, 0.9029], ["O", 0.386, 0.9523, 0.7917], ["Ti", 0.1918, 0.932, 0.7966], ["O", 0.4737, 0.3327, 0.9053], ["Ti", 0.821, 0.7797, 0.8881], ["Ti", 0.4795, 0.308, 0.7092], ["O", 0.3359, 0.5333, 0.9028], ["Ti", 0.0156, 0.8538, 0.7081], ["Ti", 0.7843, 0.5639, 0.8307], ["Ti", 0.1306, 0.5846, 0.8232], ["O", 0.6581, 0.3256, 0.9626], ["O", 0.0426, 0.3572, 0.9116], ["O", 0.1677, 0.375, 0.679], ["O", 0.6496, 0.4689, 0.7266], ["O", 0.5823, 0.9697, 0.8442], ["O", 0.1737, 0.3582, 0.9607], ["Hf", 0.4912, 0.605, 0.7974], ["O", 0.0146, 0.6562, 0.8384], ["O", 0.5713, 0.4932, 0.8279], ["O", 0.4977, 0.9862, 0.9621], ["O", 0.0894, 0.4612, 0.8533], ["Ti", 0.195, 0.5029, 0.9307], ["O", 0.4765, 0.4866, 0.68], ["Ti", 0.8664, 0.9186, 0.783], ["O", 0.3569, 0.6576, 0.6795], ["O", 0.651, 0.615, 0.8992], ["O", 0.3293, 0.1587, 0.9606]]}, "structure_after_r2scan": {"lattice_angstrom": [[9.228, 5.328, 0.0], [-9.228, 5.328, 0.0], [0.0, 0.0, 42.768]], "sites_fractional": [["Si", 0.9955, 0.4982, 0.6402], ["Si", 0.1637, 0.8348, 0.6412], ["Si", 0.9964, 0.9973, 0.6412], ["Si", 0.1657, 0.3393, 0.6406], ["Si", 0.3364, 0.6665, 0.6411], ["Si", 0.3357, 0.169, 0.6408], ["Si", 0.496, 0.4977, 0.6409], ["Si", 0.6688, 0.8387, 0.6418], ["Si", 0.4983, 0.0, 0.6406], ["Si", 0.6645, 0.3353, 0.6401], ["Si", 0.8333, 0.6676, 0.6406], ["Si", 0.8355, 0.1697, 0.6405], ["C", 0.1667, 0.6673, 0.628], ["C", 0.3314, 0.9998, 0.6264], ["C", 0.1653, 0.1681, 0.6282], ["C", 0.3332, 0.5005, 0.6253], ["C", 0.5005, 0.8345, 0.6265], ["C", 0.4995, 0.3349, 0.6253], ["C", 0.6649, 0.6676, 0.6278], ["C", 0.834, 0.0026, 0.6259], ["C", 0.6665, 0.168, 0.6269], ["C", 0.8316, 0.5011, 0.6255], ["C", 0.9985, 0.8336, 0.6256], ["C", 0.9993, 0.335, 0.6252], ["Si", 0.1668, 0.6668, 0.5826], ["Si", 0.3327, 0.9997, 0.5821], ["Si", 0.1662, 0.1669, 0.5827], ["Si", 0.3334, 0.4999, 0.5817], ["Si", 0.5002, 0.8333, 0.5822], ["Si", 0.4999, 0.3338, 0.5817], ["Si", 0.6661, 0.6667, 0.5826], ["Si", 0.8335, 0.0004, 0.582], ["Si", 0.6667, 0.1668, 0.5822], ["Si", 0.8329, 0.5002, 0.5817], ["Si", 0.9997, 0.8333, 0.5818], ["Si", 0.9999, 0.3334, 0.5816], ["C", 0.1667, 0.5, 0.5673], ["C", 0.3333, 0.8333, 0.5673], ["C", 0.1667, 1.0, 0.5673], ["C", 0.3333, 0.3333, 0.5673], ["C", 0.5, 0.6667, 0.5673], ["C", 0.5, 0.1667, 0.5673], ["C", 0.6667, 0.5, 0.5673], ["C", 0.8333, 0.8333, 0.5673], ["C", 0.6667, 1.0, 0.5673], ["C", 0.8333, 0.3333, 0.5673], ["C", 0.0, 0.6667, 0.5673], ["C", 0.0, 0.1667, 0.5673], ["Si", 0.1667, 0.5, 0.523], ["Si", 0.3333, 0.8333, 0.523], ["Si", 0.1667, 1.0, 0.523], ["Si", 0.3333, 0.3333, 0.523], ["Si", 0.5, 0.6667, 0.523], ["Si", 0.5, 0.1667, 0.523], ["Si", 0.6667, 0.5, 0.523], ["Si", 0.8333, 0.8333, 0.523], ["Si", 0.6667, 1.0, 0.523], ["Si", 0.8333, 0.3333, 0.523], ["Si", 0.0, 0.6667, 0.523], ["Si", 0.0, 0.1667, 0.523], ["C", 0.1667, 0.6667, 0.5083], ["C", 0.3333, 0.0, 0.5083], ["C", 0.1667, 0.1667, 0.5083], ["C", 0.3333, 0.5, 0.5083], ["C", 0.5, 0.8333, 0.5083], ["C", 0.5, 0.3333, 0.5083], ["C", 0.6667, 0.6667, 0.5083], ["C", 0.8333, 0.0, 0.5083], ["C", 0.6667, 0.1667, 0.5083], ["C", 0.8333, 0.5, 0.5083], ["C", 0.0, 0.8333, 0.5083], ["C", 0.0, 0.3333, 0.5083], ["Si", 0.1667, 0.6667, 0.4641], ["Si", 0.3333, 0.0, 0.4641], ["Si", 0.1667, 0.1667, 0.4641], ["Si", 0.3333, 0.5, 0.4641], ["Si", 0.5, 0.8333, 0.4641], ["Si", 0.5, 0.3333, 0.4641], ["Si", 0.6667, 0.6667, 0.4641], ["Si", 0.8333, 0.0, 0.4641], ["Si", 0.6667, 0.1667, 0.4641], ["Si", 0.8333, 0.5, 0.4641], ["Si", 0.0, 0.8333, 0.4641], ["Si", 0.0, 0.3333, 0.4641], ["C", 1.0, 0.5, 0.4496], ["C", 0.1667, 0.8333, 0.4496], ["C", 0.0, 0.0, 0.4496], ["C", 0.1667, 0.3333, 0.4496], ["C", 0.3333, 0.6667, 0.4496], ["C", 0.3333, 0.1667, 0.4496], ["C", 0.5, 0.5, 0.4496], ["C", 0.6667, 0.8333, 0.4496], ["C", 0.5, 1.0, 0.4496], ["C", 0.6667, 0.3333, 0.4496], ["C", 0.8333, 0.6667, 0.4496], ["C", 0.8333, 0.1667, 0.4496], ["Si", 1.0, 0.5, 0.4053], ["Si", 0.1667, 0.8333, 0.4053], ["Si", 0.0, 0.0, 0.4053], ["Si", 0.1667, 0.3333, 0.4053], ["Si", 0.3333, 0.6667, 0.4053], ["Si", 0.3333, 0.1667, 0.4053], ["Si", 0.5, 0.5, 0.4053], ["Si", 0.6667, 0.8333, 0.4053], ["Si", 0.5, 1.0, 0.4053], ["Si", 0.6667, 0.3333, 0.4053], ["Si", 0.8333, 0.6667, 0.4053], ["Si", 0.8333, 0.1667, 0.4053], ["C", 0.1667, 0.6667, 0.3905], ["C", 0.3333, 0.0, 0.3905], ["C", 0.1667, 0.1667, 0.3905], ["C", 0.3333, 0.5, 0.3905], ["C", 0.5, 0.8333, 0.3905], ["C", 0.5, 0.3333, 0.3905], ["C", 0.6667, 0.6667, 0.3905], ["C", 0.8333, 0.0, 0.3905], ["C", 0.6667, 0.1667, 0.3905], ["C", 0.8333, 0.5, 0.3905], ["C", 0.0, 0.8333, 0.3905], ["C", 0.0, 0.3333, 0.3905], ["H", 0.1667, 0.6667, 0.3655], ["H", 0.3333, 0.0, 0.3655], ["H", 0.1667, 0.1667, 0.3655], ["H", 0.3333, 0.5, 0.3655], ["H", 0.5, 0.8333, 0.3655], ["H", 0.5, 0.3333, 0.3655], ["H", 0.6667, 0.6667, 0.3655], ["H", 0.8333, 0.0, 0.3655], ["H", 0.6667, 0.1667, 0.3655], ["H", 0.8333, 0.5, 0.3655], ["H", 0.0, 0.8333, 0.3655], ["H", 0.0, 0.3333, 0.3655], ["Si", 0.0031, 0.4984, 0.001], ["Si", 0.1638, 0.8295, 0.9998], ["Si", 0.9981, 0.001, 0.998], ["Si", 0.1674, 0.3339, 0.9994], ["Si", 0.3324, 0.6645, 0.0018], ["Si", 0.3329, 0.1645, 0.9988], ["Si", 0.504, 0.498, 0.9994], ["Si", 0.6689, 0.8326, 0.0011], ["Si", 0.4998, 0.9991, 0.0009], ["Si", 0.6655, 0.3289, 0.0004], ["Si", 0.8341, 0.663, 0.9996], ["Si", 0.8347, 0.1652, 0.9992], ["C", 0.1677, 0.666, 0.0155], ["C", 0.3318, 0.9976, 0.0139], ["C", 0.1669, 0.1663, 0.0134], ["C", 0.3356, 0.4989, 0.014], ["C", 0.5001, 0.8315, 0.0151], ["C", 0.4989, 0.3301, 0.0147], ["C", 0.669, 0.6658, 0.0144], ["C", 0.8333, 0.9991, 0.0148], ["C", 0.6674, 0.1642, 0.0144], ["C", 0.8345, 0.4973, 0.0146], ["C", 0.9988, 0.8334, 0.0135], ["C", 0.0008, 0.3317, 0.0147], ["Si", 0.1668, 0.6667, 0.0593], ["Si", 0.3328, 0.9996, 0.0585], ["Si", 0.1666, 0.1666, 0.0581], ["Si", 0.3337, 0.4993, 0.0586], ["Si", 0.5, 0.833, 0.0592], ["Si", 0.4993, 0.3325, 0.0586], ["Si", 0.6675, 0.6666, 0.0587], ["Si", 0.8335, 0.9998, 0.0587], ["Si", 0.6669, 0.1662, 0.0587], ["Si", 0.8336, 0.4995, 0.0587], ["Si", 0.9993, 0.8336, 0.0582], ["Si", 0.9999, 0.3328, 0.0588], ["C", 0.1667, 0.5, 0.0735], ["C", 0.3333, 0.8333, 0.0735], ["C", 0.1667, 1.0, 0.0735], ["C", 0.3333, 0.3333, 0.0735], ["C", 0.5, 0.6667, 0.0735], ["C", 0.5, 0.1667, 0.0735], ["C", 0.6667, 0.5, 0.0735], ["C", 0.8333, 0.8333, 0.0735], ["C", 0.6667, 1.0, 0.0735], ["C", 0.8333, 0.3333, 0.0735], ["C", 0.0, 0.6667, 0.0735], ["C", 0.0, 0.1667, 0.0735], ["Si", 0.1667, 0.5, 0.1177], ["Si", 0.3333, 0.8333, 0.1177], ["Si", 0.1667, 1.0, 0.1177], ["Si", 0.3333, 0.3333, 0.1177], ["Si", 0.5, 0.6667, 0.1177], ["Si", 0.5, 0.1667, 0.1177], ["Si", 0.6667, 0.5, 0.1177], ["Si", 0.8333, 0.8333, 0.1177], ["Si", 0.6667, 1.0, 0.1177], ["Si", 0.8333, 0.3333, 0.1177], ["Si", 0.0, 0.6667, 0.1177], ["Si", 0.0, 0.1667, 0.1177], ["C", 0.1667, 0.6667, 0.1325], ["C", 0.3333, 0.0, 0.1325], ["C", 0.1667, 0.1667, 0.1325], ["C", 0.3333, 0.5, 0.1325], ["C", 0.5, 0.8333, 0.1325], ["C", 0.5, 0.3333, 0.1325], ["C", 0.6667, 0.6667, 0.1325], ["C", 0.8333, 0.0, 0.1325], ["C", 0.6667, 0.1667, 0.1325], ["C", 0.8333, 0.5, 0.1325], ["C", 0.0, 0.8333, 0.1325], ["C", 0.0, 0.3333, 0.1325], ["Si", 0.1667, 0.6667, 0.1766], ["Si", 0.3333, 0.0, 0.1766], ["Si", 0.1667, 0.1667, 0.1766], ["Si", 0.3333, 0.5, 0.1766], ["Si", 0.5, 0.8333, 0.1766], ["Si", 0.5, 0.3333, 0.1766], ["Si", 0.6667, 0.6667, 0.1766], ["Si", 0.8333, 0.0, 0.1766], ["Si", 0.6667, 0.1667, 0.1766], ["Si", 0.8333, 0.5, 0.1766], ["Si", 0.0, 0.8333, 0.1766], ["Si", 0.0, 0.3333, 0.1766], ["C", 1.0, 0.5, 0.1912], ["C", 0.1667, 0.8333, 0.1912], ["C", 0.0, 0.0, 0.1912], ["C", 0.1667, 0.3333, 0.1912], ["C", 0.3333, 0.6667, 0.1912], ["C", 0.3333, 0.1667, 0.1912], ["C", 0.5, 0.5, 0.1912], ["C", 0.6667, 0.8333, 0.1912], ["C", 0.5, 1.0, 0.1912], ["C", 0.6667, 0.3333, 0.1912], ["C", 0.8333, 0.6667, 0.1912], ["C", 0.8333, 0.1667, 0.1912], ["Si", 1.0, 0.5, 0.2355], ["Si", 0.1667, 0.8333, 0.2355], ["Si", 0.0, 0.0, 0.2355], ["Si", 0.1667, 0.3333, 0.2355], ["Si", 0.3333, 0.6667, 0.2355], ["Si", 0.3333, 0.1667, 0.2355], ["Si", 0.5, 0.5, 0.2355], ["Si", 0.6667, 0.8333, 0.2355], ["Si", 0.5, 1.0, 0.2355], ["Si", 0.6667, 0.3333, 0.2355], ["Si", 0.8333, 0.6667, 0.2355], ["Si", 0.8333, 0.1667, 0.2355], ["C", 0.1667, 0.6667, 0.2502], ["C", 0.3333, 0.0, 0.2502], ["C", 0.1667, 0.1667, 0.2502], ["C", 0.3333, 0.5, 0.2502], ["C", 0.5, 0.8333, 0.2502], ["C", 0.5, 0.3333, 0.2502], ["C", 0.6667, 0.6667, 0.2502], ["C", 0.8333, 0.0, 0.2502], ["C", 0.6667, 0.1667, 0.2502], ["C", 0.8333, 0.5, 0.2502], ["C", 0.0, 0.8333, 0.2502], ["C", 0.0, 0.3333, 0.2502], ["H", 0.1667, 0.6667, 0.2753], ["H", 0.3333, 0.0, 0.2753], ["H", 0.1667, 0.1667, 0.2753], ["H", 0.3333, 0.5, 0.2753], ["H", 0.5, 0.8333, 0.2753], ["H", 0.5, 0.3333, 0.2753], ["H", 0.6667, 0.6667, 0.2753], ["H", 0.8333, 0.0, 0.2753], ["H", 0.6667, 0.1667, 0.2753], ["H", 0.8333, 0.5, 0.2753], ["H", 0.0, 0.8333, 0.2753], ["H", 0.0, 0.3333, 0.2753], ["O", 0.1598, 0.1647, 0.9099], ["Ti", 0.5596, 0.0914, 0.8094], ["Ti", 0.0084, 0.6527, 0.9375], ["O", 0.29, 0.99, 0.8965], ["Ti", 0.8142, 0.0011, 0.7077], ["Hf", 0.461, 0.4834, 0.8765], ["O", 0.9901, 0.0138, 0.9603], ["Ti", 0.2966, 0.6655, 0.7547], ["O", 0.1428, 0.8052, 0.962], ["O", 0.8643, 0.9114, 0.7378], ["O", 0.0078, 0.1913, 0.7227], ["Ti", 0.3805, 0.2729, 0.8108], ["O", 0.6559, 0.8317, 0.9621], ["O", 0.7326, 0.1675, 0.7875], ["O", 0.3294, 0.3378, 0.845], ["O", 0.8548, 0.1792, 0.679], ["O", 0.4938, 0.6748, 0.8501], ["O", 0.3125, 0.3147, 0.7276], ["O", 0.3333, 0.6332, 0.7976], ["O", 0.6611, 0.3492, 0.6786], ["Ti", 0.5041, 0.004, 0.7203], ["O", 0.5242, 0.4998, 0.9618], ["O", 0.289, 0.7685, 0.8518], ["O", 0.8723, 0.756, 0.8527], ["O", 0.1429, 0.9951, 0.7312], ["O", 0.4906, 0.1636, 0.7314], ["O", 0.1674, 0.5049, 0.7298], ["O", 0.8477, 0.0261, 0.8212], ["O", 0.8454, 0.6675, 0.6793], ["Hf", 0.9682, 0.1453, 0.9288], ["O", 0.8238, 0.535, 0.7924], ["O", 0.6781, 0.0219, 0.7295], ["Hf", 0.9414, 0.4212, 0.8794], ["O", 0.3554, 0.833, 0.7348], ["O", 0.8335, 0.6422, 0.9608], ["O", 0.5201, 0.8551, 0.9034], ["O", 0.6852, 0.7745, 0.7883], ["O", 0.4432, 0.419, 0.7844], ["Ti", 0.7965, 0.0807, 0.8621], ["O", 0.9769, 0.9729, 0.6796], ["Ti", 0.4676, 0.8198, 0.8634], ["O", 0.1447, 0.8383, 0.6796], ["O", 0.9935, 0.8643, 0.7886], ["O", 0.8038, 0.1899, 0.8943], ["O", 0.4342, 0.6246, 0.74], ["O", 0.4955, 0.9982, 0.6786], ["O", 0.0156, 0.1466, 0.7782], ["O", 0.7607, 0.4033, 0.8561], ["O", 0.8457, 0.1654, 0.9614], ["O", 0.8823, 0.4006, 0.7335], ["Ti", 0.3443, 0.5137, 0.7049], ["O", 0.5192, 0.2267, 0.8208], ["O", 0.1849, 0.9351, 0.8333], ["Ti", 0.5032, 0.8343, 0.9452], ["O", 0.3568, 0.1808, 0.6783], ["O", 0.9048, 0.2606, 0.8429], ["Ti", 0.9128, 0.2207, 0.8006], ["O", 0.8563, 0.979, 0.892], ["Ti", 0.15, 0.1593, 0.7452], ["Ti", 0.0018, 0.3515, 0.7069], ["O", 0.0254, 0.5128, 0.9625], ["Hf", 0.6576, 0.4666, 0.9339], ["O", 0.6868, 0.8622, 0.6796], ["Hf", 0.1444, 0.8193, 0.8727], ["Ti", 0.9591, 0.5506, 0.7668], ["O", 0.129, 0.6328, 0.9071], ["Ti", 0.3113, 0.15, 0.918], ["O", 0.2486, 0.1244, 0.7838], ["O", 0.8494, 0.4946, 0.9132], ["Ti", 0.8057, 0.502, 0.7068], ["O", 0.3368, 0.6689, 0.962], ["O", 0.0217, 0.4334, 0.7933], ["O", 0.971, 0.478, 0.6783], ["O", 0.1397, 0.708, 0.7807], ["O", 0.9528, 0.6697, 0.7317], ["O", 0.9956, 0.7938, 0.9073], ["O", 0.3991, 0.9656, 0.7907], ["Ti", 0.1918, 0.9241, 0.7927], ["O", 0.4784, 0.335, 0.9047], ["Ti", 0.8364, 0.7911, 0.8903], ["Ti", 0.4789, 0.3016, 0.7093], ["O", 0.3451, 0.5311, 0.9066], ["Ti", 0.0153, 0.8431, 0.7063], ["Ti", 0.7963, 0.5555, 0.8348], ["Ti", 0.1566, 0.5826, 0.8236], ["O", 0.6611, 0.3264, 0.9626], ["O", 0.0498, 0.354, 0.9102], ["O", 0.1654, 0.3705, 0.6787], ["O", 0.6488, 0.4638, 0.7274], ["O", 0.5972, 0.9991, 0.8453], ["O", 0.1657, 0.3469, 0.9607], ["Hf", 0.5147, 0.6105, 0.8039], ["O", 0.0118, 0.6141, 0.8467], ["O", 0.6085, 0.5322, 0.836], ["O", 0.4973, 0.9839, 0.9622], ["O", 0.1454, 0.4736, 0.8531], ["Ti", 0.1971, 0.4991, 0.9314], ["O", 0.4745, 0.4802, 0.6798], ["Ti", 0.8698, 0.9258, 0.7835], ["O", 0.3534, 0.6552, 0.6791], ["O", 0.6644, 0.6256, 0.9001], ["O", 0.3323, 0.1564, 0.9605]]}, "definitions": "The barrier for holes is the channel's valence edge less the insulator's, and that for electrons is the insulator's conduction edge less the channel's. By our own rule, the glass's valence edge passes over one filled level for every 20 anions, which in oxides usually puts it 0.2 to 0.7 eV under the highest, and with nitrogen can put it further. Its conduction edge passes over up to as many empty levels that are spread over fewer than ten atoms.", "run_times": ["r²SCAN and HSE06 on the channel's crystal (8 atoms): 8 s on 16 vCPUs (Intel Xeon).", "melt, quench and vibrations of the glass with PET-MAD, 6 runs (105 atoms): 1,801 to 2,863 s each on 4 vCPUs (AMD EPYC).", "r²SCAN relaxation of the glass in the DFT code, 6 runs (105 atoms): 238 to 705 s each on 16 vCPUs (AMD EPYC, Intel Xeon).", "levels of the glass in the DFT code, once with HSE06 and twice with dielectric-dependent PBE0, 6 runs (105 atoms): 349 to 1,155 s each on 16 vCPUs (AMD EPYC, Intel Xeon).", "melt and quench of the insulator on the channel with PET-MAD, 10 runs (270 atoms): 1,122 to 3,413 s each on 16 vCPUs (AMD EPYC, Intel Xeon).", "r²SCAN relaxation of the stack in the DFT code, 10 runs (366 atoms): 233 to 692 s each on 16 vCPUs (AMD EPYC, Intel Xeon)."]}